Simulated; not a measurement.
{"material": "amorphous Ti₀.₇Si₀.₃O₁.₂₂N₀.₅₂ on Ge", "family": "amorphous insulators on silicon, germanium and other cubic channels", "design": {"channel": "Ge", "host": "Ti", "guest": "Si", "share": 0.3, "nitrogen": 0.3}, "what": "one cell of amorphous Ti₀.₇Si₀.₃O₁.₂₂N₀.₅₂", "formula": "Ti28N20O50Si12", "method": "Quenched from the melt with the learned potential PET-MAD, which also gave the vibrations, and relaxed with its cell in r²SCAN (our DFT code). The gap with vibrations is from one snapshot, so its difference from the gap at rest is noisy. A gap is at Γ. It passes over one filled level for every 20 anions, and up to as many empty ones that are spread over fewer than ten atoms. The number of empty levels that are passed over is 0 in r²SCAN, 0 in HSE06, and in dielectric-dependent PBE0 0 at rest and 3 in the snapshot. So those four gaps may not all end on the same level. With no empty level passed over in each, and the same filled ones, the gaps would be 2.43, 3.39, 3.82 and 3.77 eV. Our DFT code is version 0.2.0, and VASP is version 6.6.1, in our patched build r10. PET-MAD gives forces in two ways, as the gradient of its energy and by a quicker direct prediction, which needn't agree with it. This cell was quenched with the gradient, and the glasses in the method's own check against measurements with the direct forces. The optical permittivity is from r²SCAN in VASP.", "check_against_measurements": {"summary": "This method failed its check, against internal photoemission from one group on 12 channels and photoemission from seven groups on silicon. Between channels, a change in the insulator's conduction edge over the channel's valence edge was 0.68 eV off (root mean square), where 0.5 was allowed and predicting no change gives 0.70. A change of insulator was 0.69 eV off for electrons, against 0.64, and 0.87 for holes, against 0.92. Without silica, both were about twice as far off as predicting no change. Against internal photoemission, the conduction edges of insulators other than silica lay 0.5 eV too low on silicon, on average, and 0.5 eV too high on germanium. Barriers for holes were 0.7 eV too high on average, and Al₂O₃'s and HfO₂'s on silicon 0.9 to 2.3 eV too high. Nine of the alloy channels weren't compared, SiGe among them. The channel's gap, which the barrier for electrons subtracts, is unchecked, as are the density, the permittivity and the bonds.", "properties": {}}, "caveats": ["By our own rule, a cell is partly crystallised if its cations' strongest Bragg peak is over half a perfect crystal's. Glassy ones have 0.15 to 0.4 of it, and some lie between.", "The hybrid's gaps of these glasses can miss those of real films by about 2 eV either way. Silica's is 9.9 eV against a measured 8.9 (Afanas'ev and Stesmans, 2000)."], "quench_ps": 14.7, "partly_crystallised": false, "density_g_cm3": 3.227, "optical_permittivity_zz": 4.725, "gap_ev": {"r2scan": 2.427, "hse06": 3.388, "dielectric_dependent_pbe0": 3.817, "dielectric_dependent_pbe0_with_vibrations": 4.043}, "cations": {"Si": {"anions_around": 4.083, "median_bond_angstrom": 1.681}, "Ti": {"anions_around": 5.214, "median_bond_angstrom": 1.953}}, "largest_force_left_ev_angstrom": 0.045, "structure_from_learned_potential": {"lattice_angstrom": [[11.226, 0.0, 0.0], [0.0, 11.226, 0.0], [0.0, 0.0, 11.226]], "sites_fractional": [["Si", 0.5282, 0.2581, 0.5267], ["O", 0.247, 0.7212, 0.3972], ["O", 0.4444, 0.3404, 0.614], ["Ti", 0.9204, 0.0426, 0.4801], ["N", 0.8783, 0.4925, 0.1768], ["Ti", 0.0851, 0.7845, 0.358], ["O", 0.843, 0.99, 0.7449], ["O", 0.2623, 0.8193, 0.6202], ["Ti", 0.1839, 0.68, 0.5724], ["O", 0.0901, 0.7094, 0.2207], ["O", 0.246, 0.5896, 0.1012], ["O", 0.7124, 0.8384, 0.9443], ["O", 0.4094, 0.2192, 0.9424], ["Ti", 0.1096, 0.3462, 0.9041], ["N", 0.0175, 0.6618, 0.9809], ["Ti", 0.4065, 0.2914, 0.7813], ["O", 0.3218, 0.7877, 0.1692], ["Ti", 0.7197, 0.8937, 0.7896], ["O", 0.5568, 0.5435, 0.5328], ["O", 0.257, 0.378, 0.0088], ["Ti", 0.2056, 0.844, 0.7899], ["O", 0.524, 0.2061, 0.1905], ["O", 0.3009, 0.246, 0.2332], ["Ti", 0.5605, 0.6454, 0.4058], ["O", 0.7782, 0.2336, 0.784], ["Ti", 0.0215, 0.2899, 0.4524], ["N", 0.0725, 0.9418, 0.8255], ["Si", 0.0556, 0.6155, 0.8358], ["O", 0.6698, 0.582, 0.1306], ["Ti", 0.4248, 0.7813, 0.8949], ["N", 0.4568, 0.7156, 0.7358], ["N", 0.9987, 0.3797, 0.0277], ["Ti", 0.2909, 0.2242, 0.0499], ["Ti", 0.294, 0.9409, 0.1774], ["Ti", 0.4365, 0.8445, 0.6101], ["N", 0.16, 0.5067, 0.8545], ["Si", 0.7399, 0.508, 0.2308], ["Si", 0.9613, 0.3625, 0.1774], ["O", 0.4322, 0.9998, 0.584], ["O", 0.6767, 0.3686, 0.2283], ["N", 0.6995, 0.2267, 0.0187], ["O", 0.4163, 0.4819, 0.8337], ["Si", 0.5512, 0.6645, 0.1375], ["N", 0.8627, 0.3559, 0.4261], ["N", 0.0273, 0.1247, 0.3842], ["Ti", 0.5873, 0.4825, 0.912], ["Si", 0.5328, 0.0558, 0.6846], ["O", 0.3242, 0.058, 0.0605], ["O", 0.6174, 0.5554, 0.7617], ["O", 0.5802, 0.3258, 0.8313], ["Si", 0.6634, 0.2083, 0.871], ["Si", 0.6388, 0.8927, 0.0572], ["O", 0.5975, 0.156, 0.6002], ["Ti", 0.4574, 0.5657, 0.6791], ["O", 0.3966, 0.0268, 0.2782], ["N", 0.5004, 0.9107, 0.9976], ["Ti", 0.15, 0.7307, 0.0608], ["N", 0.9887, 0.0492, 0.1375], ["N", 0.0705, 0.347, 0.2816], ["N", 0.8131, 0.7583, 0.741], ["N", 0.2634, 0.7215, 0.9118], ["Ti", 0.8356, 0.1123, 0.0801], ["Ti", 0.9077, 0.5252, 0.0075], ["O", 0.6108, 0.7952, 0.1619], ["O", 0.1662, 0.9482, 0.2863], ["O", 0.9336, 0.5345, 0.8159], ["O", 0.7785, 0.1022, 0.4057], ["O", 0.0451, 0.6883, 0.479], ["Ti", 0.7669, 0.2506, 0.3495], ["Si", 0.0354, 0.0174, 0.2757], ["N", 0.7161, 0.575, 0.365], ["O", 0.1543, 0.9008, 0.0541], ["O", 0.9598, 0.9095, 0.3439], ["O", 0.1512, 0.1794, 0.974], ["O", 0.9851, 0.9161, 0.572], ["Ti", 0.784, 0.5958, 0.7613], ["O", 0.9103, 0.0959, 0.9348], ["Si", 0.6077, 0.299, 0.1135], ["Si", 0.4219, 0.1658, 0.2848], ["O", 0.506, 0.7778, 0.4794], ["Ti", 0.9118, 0.156, 0.7573], ["N", 0.3557, 0.9222, 0.8217], ["Ti", 0.3014, 0.6348, 0.2619], ["O", 0.0696, 0.3954, 0.5783], ["O", 0.2496, 0.3166, 0.7465], ["N", 0.6017, 0.0726, 0.8334], ["O", 0.7495, 0.5158, 0.9297], ["Ti", 0.7346, 0.4663, 0.4911], ["O", 0.4945, 0.6437, 0.0016], ["O", 0.8049, 0.527, 0.6167], ["Ti", 0.227, 0.3917, 0.598], ["O", 0.4484, 0.211, 0.4166], ["O", 0.022, 0.2639, 0.7968], ["O", 0.867, 0.2453, 0.201], ["N", 0.2866, 0.5494, 0.6047], ["Ti", 0.4341, 0.0372, 0.9153], ["O", 0.9413, 0.1662, 0.5915], ["N", 0.4716, 0.6252, 0.2618], ["Si", 0.2171, 0.3493, 0.3111], ["O", 0.4159, 0.1381, 0.7417], ["O", 0.723, 0.998, 0.1113], ["Ti", 0.0666, 0.0297, 0.9821], ["O", 0.2193, 0.3008, 0.4489], ["O", 0.5953, 0.9137, 0.6792], ["N", 0.0847, 0.7161, 0.7258], ["Ti", 0.961, 0.8558, 0.7153], ["O", 0.6391, 0.3251, 0.4597], ["O", 0.5317, 0.4029, 0.0496], ["Ti", 0.2917, 0.541, 0.945], ["O", 0.2794, 0.477, 0.3064]]}, "structure_after_r2scan": {"lattice_angstrom": [[11.302, -0.044, -0.148], [-0.044, 11.08, -0.185], [-0.148, -0.185, 11.335]], "sites_fractional": [["Si", 0.5404, 0.2622, 0.5266], ["O", 0.2706, 0.7422, 0.3794], ["O", 0.4584, 0.3383, 0.6199], ["Ti", 0.9105, 0.0326, 0.4813], ["N", 0.8797, 0.4956, 0.1804], ["Ti", 0.1107, 0.7842, 0.3547], ["O", 0.8281, 0.9856, 0.7634], ["O", 0.2474, 0.8128, 0.6292], ["Ti", 0.1635, 0.6715, 0.5966], ["O", 0.1092, 0.7098, 0.2153], ["O", 0.2509, 0.5903, 0.0911], ["O", 0.7602, 0.8795, 0.9749], ["O", 0.4098, 0.2184, 0.9356], ["Ti", 0.1038, 0.3373, 0.9127], ["N", 0.0159, 0.659, 0.9835], ["Ti", 0.4103, 0.2877, 0.7776], ["O", 0.3366, 0.7959, 0.1516], ["Ti", 0.6991, 0.9049, 0.8212], ["O", 0.5167, 0.5474, 0.5226], ["O", 0.2557, 0.372, 0.0042], ["Ti", 0.1925, 0.8441, 0.7952], ["O", 0.524, 0.2126, 0.1854], ["O", 0.3063, 0.2513, 0.2288], ["Ti", 0.5596, 0.6417, 0.4063], ["O", 0.7867, 0.2466, 0.793], ["Ti", 0.0352, 0.291, 0.4301], ["N", 0.057, 0.9385, 0.8294], ["Si", 0.0429, 0.6047, 0.8396], ["O", 0.6777, 0.5945, 0.1395], ["Ti", 0.4215, 0.7792, 0.8853], ["N", 0.4458, 0.715, 0.729], ["N", 0.9894, 0.3817, 0.0249], ["Ti", 0.298, 0.2195, 0.0468], ["Ti", 0.2981, 0.9467, 0.1734], ["Ti", 0.4336, 0.8383, 0.5974], ["N", 0.1471, 0.4942, 0.8511], ["Si", 0.7434, 0.5136, 0.2358], ["Si", 0.9616, 0.3657, 0.1733], ["O", 0.4282, 0.9935, 0.5742], ["O", 0.6809, 0.3716, 0.2299], ["N", 0.7015, 0.2315, 0.0196], ["O", 0.41, 0.4768, 0.8348], ["Si", 0.5562, 0.6717, 0.135], ["N", 0.8747, 0.3562, 0.4164], ["N", 0.0235, 0.1236, 0.3911], ["Ti", 0.5778, 0.4878, 0.9135], ["Si", 0.5339, 0.0528, 0.677], ["O", 0.3513, 0.0537, 0.0572], ["O", 0.6071, 0.5485, 0.7581], ["O", 0.5809, 0.3276, 0.8342], ["Si", 0.671, 0.2167, 0.8717], ["Si", 0.6507, 0.9058, 0.063], ["O", 0.5977, 0.1483, 0.591], ["Ti", 0.4485, 0.5592, 0.6734], ["O", 0.4006, 0.034, 0.279], ["N", 0.5385, 0.9032, 0.9553], ["Ti", 0.1545, 0.7306, 0.0533], ["N", 0.9799, 0.0371, 0.143], ["N", 0.078, 0.3472, 0.2697], ["N", 0.7876, 0.7578, 0.7649], ["N", 0.2566, 0.7149, 0.9052], ["Ti", 0.832, 0.1101, 0.0859], ["Ti", 0.8978, 0.5294, 0.0115], ["O", 0.6066, 0.8088, 0.1558], ["O", 0.1718, 0.9573, 0.2813], ["O", 0.9189, 0.527, 0.8244], ["O", 0.7778, 0.0978, 0.3979], ["O", 0.0652, 0.6823, 0.4677], ["Ti", 0.7722, 0.2472, 0.345], ["Si", 0.0367, 0.0139, 0.2797], ["N", 0.717, 0.5724, 0.3735], ["O", 0.1599, 0.9051, 0.0514], ["O", 0.9759, 0.9024, 0.3518], ["O", 0.1524, 0.1679, 0.9891], ["O", 0.9374, 0.8958, 0.5774], ["Ti", 0.7695, 0.5933, 0.7683], ["O", 0.908, 0.1024, 0.9441], ["Si", 0.6098, 0.3031, 0.1125], ["Si", 0.4282, 0.1746, 0.2816], ["O", 0.5209, 0.7848, 0.4741], ["Ti", 0.9066, 0.1475, 0.767], ["N", 0.3422, 0.9226, 0.8352], ["Ti", 0.3099, 0.644, 0.2502], ["O", 0.067, 0.3752, 0.5769], ["O", 0.2572, 0.3054, 0.7379], ["N", 0.6115, 0.0804, 0.8238], ["O", 0.7383, 0.5267, 0.9346], ["Ti", 0.7628, 0.4629, 0.4891], ["O", 0.5021, 0.6459, 0.9975], ["O", 0.8068, 0.5395, 0.6191], ["Ti", 0.2225, 0.3823, 0.5976], ["O", 0.4585, 0.2284, 0.4109], ["O", 0.034, 0.2435, 0.7989], ["O", 0.8704, 0.2459, 0.1988], ["N", 0.2743, 0.5424, 0.6127], ["Ti", 0.4442, 0.0387, 0.9057], ["O", 0.9184, 0.1384, 0.6038], ["N", 0.4779, 0.6319, 0.2549], ["Si", 0.224, 0.3583, 0.3028], ["O", 0.4192, 0.1252, 0.7417], ["O", 0.7038, 0.0224, 0.1389], ["Ti", 0.0564, 0.0242, 0.9874], ["O", 0.2233, 0.3096, 0.438], ["O", 0.5786, 0.9081, 0.688], ["N", 0.0644, 0.7073, 0.732], ["Ti", 0.9316, 0.8495, 0.7245], ["O", 0.6559, 0.3278, 0.4701], ["O", 0.5352, 0.4085, 0.0509], ["Ti", 0.2839, 0.5361, 0.9356], ["O", 0.2839, 0.4877, 0.3007]]}, "run_times": ["r²SCAN and HSE06 on the channel's crystal in our DFT code (8 atoms): 44 s on 16 vCPUs (Intel Xeon).", "melt and quench of the insulator on the channel with PET-MAD, 10 runs (239 atoms): 668 to 1,342 s each on 16 vCPUs (AMD EPYC, Intel Xeon).", "r²SCAN relaxation of the stack in our DFT code, 10 runs (239 atoms): 258 to 755 s each on 16 vCPUs (AMD EPYC, Intel Xeon).", "melt, quench and vibrations of the glass with PET-MAD, on its energy's gradient, 6 runs (110 atoms): 3,798 to 5,255 s each on 4 vCPUs (AMD EPYC, Intel Xeon).", "r²SCAN relaxation of the glass in our DFT code, 6 runs (110 atoms): 140 to 404 s each on 16 vCPUs (AMD EPYC, Intel Xeon).", "levels of the glass in our DFT code, once with HSE06 and twice with dielectric-dependent PBE0, 6 runs (110 atoms): 355 to 1,153 s each on 16 vCPUs (AMD EPYC, Intel Xeon)."]}